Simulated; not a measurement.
{"formula": "MnSAt", "space_group": "Pmmn", "property": "relaxed structure and formation energy", "method": {"name": "r²SCAN+rVV10", "program": "our DFT code", "known_error": "On layered crystals in our tests, it missed measured formation enthalpies by 0.08 eV per atom and volumes by 1.9% on average."}, "notes": ["DFT took every step of the relaxation. No distortion of lower symmetry was looked for, except any that an order of spins or orbitals brings, so the crystal may be unstable against one.", "The values with spin–orbit coupling rest on a further run, with no atom moved and the spins started along c. All the others leave it out. In our tests on six compounds, our DFT code and VASP differed by 0.01 eV per atom on average in the coupling's effect on the formation energy.", "The hull is built from a list of measured and predicted phases of these elements, in the same method. Most of those were relaxed by a learned potential and then loosely by DFT, which in a few left the potential's cell as it was.", "The states at the Fermi level are averaged over about 0.1 eV.", "Our list of phases has no other structure of this formula, so none was compared.", "Nearly all the compounds of At from which the hull is built are copies of like elements' compounds, so a missing competing phase is likelier than usual.", "Spin–orbit coupling, left out unless a result names it, is strong in At. In our r²SCAN tests it raised four astatides' formation energies by 0.2 eV per At atom, lowered KAtF₄'s by as much, and narrowed the astatides' gaps by up to 0.9 eV.", "Astatine has no stable isotope, so this crystal is radioactive.", "r²SCAN+rVV10 can give a metal moments that are too large, or that the real one lacks, and can choose the wrong order.", "r²SCAN's large moments on Mn made several metals' volumes over 5% too large in our tests."], "caution": "Some of these results are doubtful; see the notes after them.", "structure": {"origin_choice": 2, "cell": {"a": 3.752, "b": 4.837, "c": 8.914}, "sites": [["Mn", "2a", 0.25, 0.25, 0.0974], ["S", "2b", 0.25, 0.75, 0.0753], ["At", "2b", 0.25, 0.75, 0.6577]], "relaxed_in": "r²SCAN+rVV10", "before_relaxation": {"source": "a guess, made by putting other elements into a structure that a learned potential had relaxed, and scaling its cell", "space_group": "Pmmn", "origin_choice": 2, "cell": {"a": 3.702, "b": 4.837, "c": 9.721}, "sites": [["Mn", "2a", 0.25, 0.25, 0.102], ["S", "2b", 0.25, 0.75, 0.0576], ["At", "2b", 0.25, 0.75, 0.692]]}}, "values": {"formation_energy_eV_per_atom": -0.66, "energy_above_hull_meV_per_atom": 76, "band_gap_eV": 0.0, "states_at_fermi_level_per_eV_per_atom": 0.44, "unenhanced_sommerfeld_coefficient_mJ_per_K2_per_mol_of_atoms": 1.03, "density_g_per_cm3": 6.1, "volume_Å3_per_atom": 26.96, "magnetic_order": "antiferromagnetic", "kind_of_order_is_decided_in_this_method": false, "net_moment_μB_per_formula_unit": 0.0, "formation_energy_with_spin_orbit_eV_per_atom": -0.649, "band_gap_with_spin_orbit_eV": 0.0, "states_at_fermi_level_with_spin_orbit_per_eV_per_atom": 0.39, "dimensions_of_bonding": 2, "is_polar": false, "nearest_neighbours_Å": {"Mn–S": 2.43, "Mn–At": 2.88}, "neighbours": {"Mn": "4 S at 2.43 Å and 2 At at 2.88 Å [MnS₄At₂ octahedron, angles 81 to 101°]", "S": "4 Mn at 2.43 Å", "At": "2 Mn at 2.88 Å (81° apart)"}, "shortest_distances_of_other_pairs_Å": {"Mn–Mn": 3.52}, "lowest_mixture_of_other_formulas": [{"formula": "MnS", "space_group": "F-43m", "share_of_atoms": 0.667, "formation_energy_eV_per_atom": -1.103, "structure_is_from": "the Materials Project"}, {"formula": "At", "share_of_atoms": 0.333}], "energy_above_that_mixture_meV_per_atom": 76}, "notes_on_the_results": {"notes": ["Through its 4 S, Mn shares edges with 4 Mn, and corners with 4 Mn (Mn–S–Mn 101 to 171°). That count leaves out At.", "The strongest bonds, judged by their lengths, form layers, and the shortest contact between those is At–At at 4.16 Å.", "The formation energy is relative to antiferromagnetic δ-Mn (lower in r²SCAN+rVV10 than its usual form), orthorhombic S₈ and solid At₂ (a calculated form, as the solid has never been made).", "The MnS in the mixture lies 13 meV per atom below its usual form, which is in space group Fm-3m (COD 9008675).", "The magnetic order is undecided, since the lowest states are too close to rank with confidence.", "Against the structure on which the magnetic orders were first compared, the lowest one's relaxation shifts atoms by up to 0.07 Å."]}, "run_times": {"relaxation_and_ground_state": ["Our DFT code, r²SCAN+rVV10 single point, 9 runs (6 atoms, spin-polarised): from 34 s (48 k-points) to 88 s (210 k-points, light settings) on 4 vCPUs (Intel Xeon), summing to 11 min.", "Our DFT code, r²SCAN+rVV10 single point, 9 runs (spin-polarised, light settings): from 9 s (12 atoms, 108 k-points) to 37 s (24 atoms, 48 k-points) on 16 vCPUs, summing to 3.0 min.", "Our DFT code, r²SCAN+rVV10 relaxation, unconverged, 2 runs (spin-polarised): 5.8 min (6 atoms, 216 k-points, 30 steps) and 18 min (12 atoms, 144 k-points, 31 steps) on 16 vCPUs (Intel Xeon).", "Our DFT code, r²SCAN+rVV10 relaxation, 8 runs (spin-polarised): from 33 s (6 atoms, 240 k-points, 4 steps) to 7.8 min (12 atoms, 100 k-points, 27 steps) on 16 vCPUs, summing to 32 min.", "Our DFT code, r²SCAN+rVV10 single point with band energies (12 atoms, 280 k-points, bands at 162 k-points, spin-polarised): 1.8 min on 16 vCPUs (Intel Xeon).", "Our DFT code, r²SCAN+rVV10 single point with density of states (12 atoms, 70 k-points, 560-point k-mesh for the density of states, spin-polarised): 49 s on 16 vCPUs (Intel Xeon).", "Our DFT code, r²SCAN+rVV10+SOC single point with density of states (12 atoms, 70 k-points, 560-point k-mesh for the density of states): 12 min on 16 vCPUs (Intel Xeon).", "Together these used 20 vCPU-hours."]}}